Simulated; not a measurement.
{"material": "amorphous B₄₅Si₃₉H₁₆ at 1.946 g/cm³", "family": "covalent amorphous films", "design": {"base": "B", "second": "H", "second_percent": 16, "third": "Si", "third_percent": 39, "fourth": null, "fourth_percent": 0, "packing": 86}, "nominal_atomic_percent": {"B": 45.0, "H": 16.0, "Si": 39.0}, "method": "One cell of this glass, which learned potentials quenched from the melt and DFT then relaxed. One cell's values scatter about the glass's. Springs hindered gas molecules from forming while it was hot, and where there is Si they also hinder any O from bonding to C or H. The density is an input. So fast a quench leaves far more dangling bonds than a real film has, and the composition may really crystallise or unmix. VASP then calculated the cells in r²SCAN+rVV10 at one k-point, without spin. A cell counts as relaxed if no force is over 0.15 eV/Å. A learned potential proposes how the ions follow a strain or a field, and directions in which it slides are pinned. That can leave one cell's modulus a fifth too high. The moduli are Voigt's averages, an upper bound. Neighbours are counted within 0.4 Å of the sum of their covalent radii but not across four-membered rings, and their means are over the atoms other than hydrogen. The mean bond length averages each kind of bond's median, and leaves out bonds to hydrogen. The formation energy is from the elements' crystals and molecules, whose runs had their own cutoff and k-meshes, with no correction. The electrons' responses are plain r²SCAN's. The spectrum is of independent electrons on a finer mesh, with the empty bands raised by HSE06's shift. The index is at 633 nm, from ε∞ in a finite field, with that spectrum's dispersion. A defect's absorption can pull a cell's index below √ε∞.", "check_against_measurements": {"summary": "Against measurements on deposited films, at their measured densities, this method's mean error, and its root-mean-square error in a change, were: Young's modulus 15% high and 31% (9 cases, and 4 with no value); index 31% high and 76% (10 cases, and 7 with no value); dielectric constant κ 4% low and 23% (13 cases, and 1 with no value). Over amorphous materials of all sorts, they were 1% high and 2% for 50 bond lengths, and 1% high and 13% for 53 coordination numbers. The index did no better than predicting no change. No formation energy or thermal conductivity was compared.", "properties": {"Young's modulus": {"bar": "missed, with an error in a change of 31%, against a bar of 22% and 143% for predicting no change", "least_change_taken_as_resolved": "37%"}, "dielectric constant κ": {"bar": "missed, with an error in a change of 23%, against a bar of 15% and 40% for predicting no change", "least_change_taken_as_resolved": "27%"}, "mean bond length": {"bar": "missed, with an error in a change of 2.7% among films, against a bar of 2% and 22% for predicting no change", "least_change_taken_as_resolved": "4%"}, "mean coordination number": {"bar": "missed, with an error in a change of 13% (15% among films), against a bar of 10% and 69% for predicting no change", "least_change_taken_as_resolved": "17%"}}, "failed": {"refractive index": "an error in a change of 76%, against a bar of 3.5% and 18% for predicting no change"}}, "atoms_in_the_cell": {"B": 50, "H": 18, "Si": 43}, "density_g_per_cm3": 1.946, "youngs_modulus_gpa": 97.22, "mean_coordination": 5.065, "mean_bond_length_angstrom": 2.013, "formation_energy_ev_per_atom": 0.204, "pressure_gpa": -1.811, "bulk_modulus_gpa": 57.164, "shear_modulus_gpa": 39.957, "hse06_gap_between_levels_at_gamma_ev": 0.303, "failures": ["It gave no response to a field. Its gap in r²SCAN is under 0.25 eV, which is too narrow for a finite field."], "structure_from_the_learned_potential": {"cubic_cell_side_angstrom": 11.465, "positions_angstrom": {"B": [[1.541, 10.608, 6.567], [9.88, 11.237, 8.816], [0.129, 1.351, 5.192], [0.373, 9.977, 5.243], [10.115, 9.792, 7.888], [0.216, 9.483, 7.138], [5.434, 4.444, 7.205], [4.746, 5.611, 1.212], [3.974, 3.671, 7.994], [6.317, 3.111, 6.083], [6.712, 7.735, 10.961], [9.957, 1.337, 7.981], [5.169, 7.975, 10.29], [6.561, 5.819, 1.633], [2.632, 3.285, 5.265], [9.624, 1.336, 6.214], [5.738, 4.191, 4.712], [0.024, 11.42, 4.068], [3.72, 7.885, 11.217], [7.351, 6.205, 0.053], [5.318, 8.364, 0.654], [10.174, 10.423, 4.534], [11.431, 10.413, 8.817], [1.162, 0.149, 8.1], [2.522, 3.918, 6.962], [10.128, 9.684, 6.116], [11.255, 0.746, 9.001], [4.16, 8.458, 7.692], [3.382, 6.214, 0.15], [3.883, 2.068, 4.867], [3.926, 7.31, 1.375], [9.089, 11.307, 7.295], [5.475, 7.134, 2.06], [9.036, 11.202, 5.58], [5.987, 6.191, 10.15], [5.085, 9.049, 8.934], [10.025, 0.749, 4.547], [4.035, 3.8, 4.307], [5.554, 2.502, 4.578], [5.148, 1.722, 6.077], [6.962, 7.514, 1.202], [1.388, 0.077, 5.065], [0.183, 1.692, 7.547], [1.427, 0.91, 6.564], [5.424, 2.698, 7.556], [4.063, 6.604, 10.056], [3.706, 5.196, 7.13], [4.6, 5.169, 10.91], [2.801, 4.971, 5.613], [6.177, 4.886, 0.118]], "H": [[9.535, 8.854, 8.351], [2.271, 5.816, 0.271], [3.092, 7.665, 2.15], [0.823, 9.024, 4.693], [9.329, 2.186, 8.538], [9.749, 9.738, 3.654], [5.336, 9.518, 0.951], [9.107, 11.182, 9.792], [4.352, 4.753, 2.002], [2.501, 10.318, 10.229], [6.067, 11.415, 0.566], [7.793, 8.146, 1.779], [2.843, 8.664, 11.04], [0.27, 11.41, 2.901], [8.47, 5.924, 11.237], [0.328, 9.815, 9.778], [0.436, 0.647, 0.436], [9.602, 8.634, 5.903]], "Si": [[8.305, 6.561, 4.956], [0.95, 7.482, 7.379], [5.184, 7.753, 4.004], [4.181, 9.916, 4.361], [3.052, 0.476, 3.862], [5.825, 1.243, 1.266], [2.722, 0.039, 9.367], [6.264, 1.685, 9.186], [4.884, 11.02, 8.591], [1.17, 3.613, 10.218], [9.063, 1.724, 2.956], [6.762, 1.245, 3.408], [9.738, 6.084, 3.172], [7.605, 11.272, 8.674], [8.983, 3.825, 3.836], [10.971, 5.553, 7.26], [3.184, 6.816, 8.231], [3.353, 9.726, 6.447], [6.877, 2.864, 11.31], [3.236, 3.668, 2.49], [0.747, 3.636, 7.892], [2.796, 1.768, 10.896], [8.408, 3.102, 6.045], [8.645, 5.296, 7.01], [1.437, 6.392, 5.35], [6.616, 5.791, 8.185], [5.398, 11.253, 6.283], [7.2, 10.788, 4.874], [0.986, 4.195, 2.349], [3.501, 1.502, 1.653], [11.297, 1.556, 10.889], [6.186, 7.985, 7.402], [7.013, 8.469, 5.226], [0.589, 6.396, 3.191], [7.083, 5.095, 3.504], [11.053, 3.967, 0.452], [9.275, 2.336, 0.562], [0.828, 3.024, 4.424], [7.041, 9.046, 9.404], [10.991, 4.883, 4.898], [4.631, 5.731, 5.324], [3.635, 3.686, 9.985], [3.222, 1.996, 6.827]]}}, "structure_relaxed_by_dft": {"cubic_cell_side_angstrom": 11.465, "positions_angstrom": {"B": [[1.592, 10.602, 6.513], [9.864, 11.243, 8.813], [0.128, 1.398, 5.291], [0.357, 10.035, 5.27], [10.134, 9.747, 7.951], [0.28, 9.562, 7.254], [5.395, 4.473, 7.176], [4.76, 5.589, 1.201], [3.926, 3.65, 7.973], [6.33, 3.102, 6.03], [6.688, 7.72, 10.964], [9.947, 1.332, 7.989], [5.148, 7.937, 10.308], [6.617, 5.791, 1.613], [2.649, 3.355, 5.194], [9.711, 1.442, 6.216], [5.763, 4.163, 4.643], [0.001, 11.453, 4.108], [3.682, 7.851, 11.259], [7.377, 6.18, 0.082], [5.326, 8.31, 0.683], [10.153, 10.451, 4.583], [11.398, 10.43, 8.916], [1.21, 11.349, 8.078], [2.475, 3.945, 6.925], [10.075, 9.818, 6.206], [11.279, 0.733, 8.932], [4.177, 8.456, 7.696], [3.346, 6.209, 0.173], [3.878, 2.041, 4.832], [3.955, 7.271, 1.419], [9.108, 11.222, 7.292], [5.49, 7.091, 2.082], [9.004, 11.277, 5.595], [5.97, 6.168, 10.154], [5.087, 9.051, 8.95], [9.993, 0.768, 4.545], [4.123, 3.681, 4.211], [5.549, 2.459, 4.538], [5.127, 1.716, 6.075], [6.988, 7.454, 1.207], [1.402, 0.094, 5.048], [0.003, 1.765, 7.29], [1.444, 0.887, 6.633], [5.449, 2.71, 7.523], [3.954, 6.615, 10.095], [3.682, 5.201, 7.155], [4.574, 5.153, 10.894], [2.744, 5.058, 5.65], [6.149, 4.875, 0.076]], "H": [[9.569, 8.787, 8.392], [2.241, 5.796, 0.335], [3.134, 7.611, 2.222], [0.74, 9.044, 4.73], [9.305, 2.162, 8.57], [9.729, 9.747, 3.713], [5.342, 9.463, 0.991], [9.091, 11.25, 9.803], [4.448, 4.68, 1.984], [2.561, 10.257, 10.361], [6.098, 11.399, 0.491], [7.82, 8.097, 1.772], [2.811, 8.643, 11.123], [0.245, 0.015, 2.939], [8.494, 5.899, 11.246], [0.26, 9.873, 9.917], [0.481, 0.699, 0.386], [9.542, 8.763, 5.998]], "Si": [[8.315, 6.545, 4.886], [0.971, 7.537, 7.4], [5.284, 7.704, 4.044], [4.206, 9.864, 4.291], [3.053, 0.449, 3.832], [5.829, 1.21, 1.221], [2.729, 11.375, 9.402], [6.305, 1.682, 9.15], [4.936, 11.067, 8.689], [1.115, 3.699, 10.175], [9.059, 1.719, 2.938], [6.748, 1.215, 3.365], [9.788, 6.082, 3.054], [7.63, 11.256, 8.689], [9.016, 3.831, 3.821], [10.931, 5.625, 7.217], [3.171, 6.83, 8.245], [3.404, 9.699, 6.393], [6.88, 2.863, 11.294], [3.256, 3.623, 2.428], [0.665, 3.664, 7.81], [2.769, 1.724, 10.848], [8.403, 3.124, 6.036], [8.613, 5.311, 6.996], [1.443, 6.49, 5.352], [6.598, 5.79, 8.2], [5.373, 11.25, 6.332], [7.155, 10.818, 4.902], [1.017, 4.169, 2.335], [3.495, 1.453, 1.602], [11.407, 1.596, 10.786], [6.225, 8.002, 7.442], [7.088, 8.479, 5.263], [0.645, 6.417, 3.159], [7.117, 5.078, 3.467], [10.987, 4.124, 0.498], [9.329, 2.341, 0.569], [0.821, 3.069, 4.425], [7.041, 9.068, 9.462], [10.998, 4.945, 4.876], [4.601, 5.671, 5.297], [3.571, 3.681, 9.969], [3.16, 2.049, 6.763]]}}, "run_times": ["melt and quenches on learned NEPs in LAMMPS, and an anneal on PET-MAD-S 1.6, 6 runs (111 to 115 atoms): 2,861 to 4,503 s each on 4 vCPUs (AMD EPYC, Intel Xeon).", "r²SCAN+rVV10 relaxation in VASP, 6 runs (111 to 115 atoms): 261 to 545 s each on 16 vCPUs (AMD EPYC, Intel Xeon).", "r²SCAN response to a field in VASP, 3 runs (111 to 115 atoms): 757 to 1,214 s each on 16 vCPUs (AMD EPYC, Intel Xeon).", "r²SCAN+rVV10 force constants in VASP, 3 runs (111 to 115 atoms): 548 to 654 s each on 16 vCPUs (AMD EPYC).", "r²SCAN+rVV10 elastic constants in VASP, 6 runs (111 to 115 atoms): 601 to 1,308 s each on 16 vCPUs (AMD EPYC, Intel Xeon).", "HSE06 levels in VASP, 4 runs (111 to 115 atoms): 51 to 81 s each on 16 vCPUs (AMD EPYC, Intel Xeon).", "r²SCAN optical spectrum in VASP, 4 runs (111 to 115 atoms): 202 to 367 s each on 16 vCPUs (AMD EPYC, Intel Xeon).", "r²SCAN response to a field in VASP (again, by damped steps, as the Born charges had missed their sum rule) (115 atoms): 4,133 s on 16 vCPUs (AMD EPYC).", "r²SCAN response to a field in VASP, with no result: 31 s on 16 vCPUs (Intel Xeon)."]}